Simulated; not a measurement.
{"formula": "CoSn4", "space_group": "I4_1/acd", "property": "Bader charges", "method": {"name": "r²SCAN, with Bader's analysis of the density", "program": "our DFT code", "known_error": "In our tests on over 100 crystals, our DFT code's and VASP's mean charges of an element differed by 0.01 e in the median, and by about 0.3 e at most, in perchlorates, where our DFT code's match a calculation with all the electrons."}, "notes": ["A Bader charge is not an oxidation state: in a salt it's usually smaller, and in an alloy it also counts how the atoms share the space.", "Our own script averages the atoms' charges, and gives any maximum of the density on a bond between two like atoms of a non-metal or metalloid to those atoms.", "Electrons between the atoms, as in an electride, count as an atom's unless the density has a maximum there.", "The values leave out spin–orbit coupling.", "The remaining notes are on the crystal's structure and ground state.", "r²SCAN puts the magnetic metals Cr, Fe and Co too low in energy beside many of their compounds, so one that has been made can seem unstable, most of all where that element is among its competing phases. r²SCAN puts grey tin, the reference for Sn, about 0.1 eV per atom too far below white tin, the metal (against the real difference in Mehl et al., arXiv:2010.07168). So a metal's formation energy can be about 0.1 eV too high for each Sn atom, as our fit to measured intermetallics also finds, with a wide scatter. That changes its energy above the hull only where elemental Sn is a competing phase."], "caution": "The crystal's structure or ground state is in some doubt; see the notes after the results.", "structure": {"origin_choice": 2, "cell": {"a": 6.179, "c": 23.357}, "sites": [["Co", "8b", 0, 0.25, 0.125], ["Sn", "32g", 0.1946, 0.0533, 0.3123]], "relaxed_in": "r²SCAN", "starting_structure": "a guess, made by putting other elements into another crystal's structure, and relaxing or resizing it with learned potentials"}, "values": {"mean_charges_e": {"Co": -0.45, "Sn": 0.11}, "mean_basin_volumes_Å3": {"Co": 14.6, "Sn": 24.2}}, "ground_state": {"method": "r²SCAN", "program": "our DFT code", "energy_above_hull_meV_per_atom": 85, "magnetic_order": "antiferromagnetic", "kind_of_order_is_decided_in_this_method": false}, "notes_on_the_results": {"notes": ["The remaining notes are on the crystal's structure and ground state.", "The magnetic order is undecided, since the lowest states are too close to rank with confidence. DFT often gives a metal weak moments that the real one lacks, so this one's may not be real."]}, "run_times": {"this_property": ["Our DFT code, r²SCAN single point with Bader charges (40 atoms, 128 k-points, spin-polarised): 4.2 min on 16 vCPUs (AMD EPYC)."]}}